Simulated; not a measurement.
{"formula": "NaLiBrCl", "space_group": "P6_3mc", "property": "refractive index and optical absorption", "method": {"name": "r²SCAN+rVV10 by independent particles, moved to HSE06's gap, without excitons, local fields, phonons or spin–orbit coupling", "program": "dft", "known_error": "In our tests on 54 crystals with direct gaps over 1.2 eV, it missed the refractive index measured below the gap by 3% on average, while Abbe numbers were about a quarter too high, and absorption near the edge was often only half the measured."}, "notes": ["The onsets rest on HSE06's gap, which is too narrow in such halides, and leave out excitons, which lower a real edge and so take back part of that error. In our tests on five, that gap lay from 1.5 eV under the measured edge of absorption to 0.3 above it.", "The remaining notes are on the crystal's structure and ground state.", "The gap of a halide in r²SCAN+rVV10 is typically 25 to 35% too narrow, by our tests."], "caution": "Some of these results are doubtful; see the notes after them.", "structure": {"cell": {"a": 4.078, "c": 13.194}, "sites": [["Na", "2b", "1/3", "2/3", 0], ["Li", "2a", 0, 0, 0.2354], ["Br", "2b", "1/3", "2/3", 0.6538], ["Cl", "2a", 0, 0, 0.406]], "relaxed_in": "r²SCAN+rVV10", "starting_structure": "a calculated one from the Alexandria database"}, "values": {"refractive_index_at_long_wavelengths": 1.62, "electronic_permittivity": 2.63, "refractive_index_at_589_nm": 1.64, "refractive_index_at_589_nm_by_polarisation": {"across c": 1.65, "along c": 1.64}, "birefringence_at_long_wavelengths": 0.008, "birefringence_at_589_nm": 0.009, "abbe_number": 43, "onset_of_direct_absorption_at_1_per_μm_eV": 6.27, "onset_above_band_gap_eV": 0.02, "onset_of_direct_absorption_at_10_per_μm_eV": 6.87, "direct_absorption_at_589_nm_per_μm": 0, "efficiency_of_an_ideal_solar_cell_0.5_μm_thick_by_direct_absorption_percent": 0.0}, "ground_state": {"method": "r²SCAN+rVV10", "program": "dft", "energy_above_hull_meV_per_atom": 56, "magnetic_order": "none"}, "notes_on_the_results": {"notes": ["Every transition is moved up by 0.64 eV, which makes the least direct gap 6.25 eV, as in HSE06. That is also its band gap.", "The transition across r²SCAN+rVV10's least direct gap, at Γ, is allowed: its Kane energy 2|p|²/m is 6.07 eV, as a mean over polarisations (9.1 across c and 0.00 along c). That is summed over the 2 transitions within about 0.03 eV of the lowest. Another strong transition lies only 0.12 eV higher, and isn't counted.", "Some polarisation reaches 1 per μm at 6.26 eV, and at 6.38 eV all of them do, a spread of 0.12 eV. By axis, it is first reached at 6.26 eV across c and 6.38 eV along c.", "Up to 13 eV, the mean ε₂, smoothed by 0.1 eV, has peaks of 4.3 at 8.5 eV, 4.5 at 9.4 eV, 4.7 at 10.7 eV and 3.6 at 12.5 eV.", "Spin–orbit coupling, which is left out, narrows the least direct gap by 0.13 eV, and may move the onsets by as much."]}, "run_times": {"this_property": ["HSE06 single point with band energies (8 atoms, 50 k-points, bands at 4 k-points): 20 s on 16 vCPUs (Intel Xeon).", "r²SCAN+rVV10 single point with independent-particle optics (8 atoms, 147 k-points, 65 bands, k·p interpolation between the k-points): 42 s on 4 vCPUs (Intel Xeon).", "r²SCAN+rVV10 single point with independent-particle optics (8 atoms, 147 k-points, 1 k-point for the optics, 23 empty bands): 25 s on 4 vCPUs (Intel Xeon).", "Together these used 9.8 vCPU-minutes."]}}